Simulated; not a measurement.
{"formula": "Zn2SnO4", "space_group": "Imma", "property": "doping limits", "method": {"name": "r²SCAN supercells of the charged native defects, at one k-point, corrected for their size, and set against HSE06's band edges", "program": "VASP 6.6.1, with our DFT code for the band edges and the permittivity, and pydefect 0.10.1 for the correction", "known_error": "Where two crystals' limits differed by 0.75 eV or more, the one with the lower value had reached the higher measured carrier density in 26 of 26 p-type pairs, mostly against three oxides, and 36 of 47 n-type ones, and in wide gaps the limits can be too hopeful by 0.7 eV or more."}, "notes": ["The limits are from vacancies of Zn, Sn and O; interstitial Zn, Sn and O; the antisites O on Zn, O on Sn, Zn on O, Sn on O, Sn on Zn and Zn on Sn. Net charges are in brackets, with any spin. With its electrons paired, each is taken at its usual charges, or, if it has none, at growing charges of both signs, up to one that is too great for it, and beyond 4 only as far as its ions' full charges lead. Unpaired electrons are tried where one of those states has a level for them. A listed state needn't be the defect's stable one anywhere in the gap, and at a high charge may include carriers that the host traps beside it. The supercell has 84 atoms, and its images lie 10.5 Å apart. There, at one mean-value k-point, away from Γ, VASP relaxed 102 defect structures with PBEsol, and then, with r²SCAN, each defect's best at each charge that it held. A relaxation stops, often at its first step in the second functional, once it is predicted to gain under 4 meV more in the first or 8 meV in the second, and that gain is counted. One that runs out of steps may have up to 50 meV left. The size correction (after Kumagai and Oba) uses a static permittivity of 10.7 to 11.2 by axis.", "A limit is the Fermi level at which the first of these native defects costs nothing, and says nothing of whether a dopant dissolves or is shallow.", "The remaining notes are on the crystal's structure and ground state.", "The gap of an oxide of Zn, Cd, In or tetravalent Sn in r²SCAN is often half the real one."], "caution": "Some of these results are doubtful; see the notes after them.", "values": {"host_band_gap_eV": 2.82, "p_type_limit_above_valence_band_eV": 1.26, "n_type_limit_below_conduction_band_eV": -0.67, "growth_for_these_limits": "the best for each doping"}, "structure": {"cell": {"a": 5.996, "b": 6.236, "c": 8.672}, "sites": [["Zn", "4c", 0.25, 0.25, 0.25], ["Zn", "4e", 0, 0.25, 0.641], ["Sn", "4a", 0, 0, 0], ["O", "8h", 0, 0.0168, 0.2348], ["O", "8i", 0.2332, 0.25, 0.0008]], "relaxed_in": "r²SCAN", "starting_structure": "a calculated one from the Materials Project"}, "ground_state": {"method": "r²SCAN", "program": "our DFT code", "energy_above_hull_meV_per_atom": 19, "magnetic_order": "none"}, "notes_on_the_results": {"notes": ["Aligned by the mean electrostatic potential, HSE06's valence-band top lies 0.95 eV below r²SCAN's, and its conduction-band bottom 0.29 eV above r²SCAN's, whose gap is 1.58 eV with the supercell's settings. These values leave out spin–orbit coupling, which hardly changes the ground state's gap. The chemical potentials are bounded by the crystal's competing phases, calculated in our DFT code with r²SCAN at 0 K, and by O₂ at 1000 K and 1 bar, with free energies from CODATA and the NIST-JANAF tables. Any lower form of its own formula is ignored. These energies put the crystal 19 meV per atom above its competing phases of other formulas, which is within the functional's error, so it is taken as level with them, which narrows the chemical potentials' range or fixes them.", "p-type limit: 1.26 eV, counted from the valence-band top into the gap. With the Fermi level there, Sn on Zn (2+) costs nothing. This is with chemical potentials, counted from the elements at 0 K, of −2.17 eV for Zn, −3.41 eV for Sn and −1.10 eV for O, in equilibrium with O₂ gas at 1000 K and 1 bar, solid SnO₂ from the Materials Project and solid ZnO from the Materials Project.", "In that growth, with the Fermi level at the valence-band top, the formation energies, in the order in which the donors would pin it, are −2.51 eV for Sn on Zn (2+), −1.12 eV for interstitial Zn (2+), −0.87 eV for the O vacancy (2+), −0.50 eV for interstitial Sn (4+), −0.22 eV for Zn on O (4+), 0.58 eV for Sn on O (4+), 0.90 eV for Zn on O (3+, spin 1/2), 1.35 eV for interstitial Sn (3+, spin 1/2), 2.49 eV for Sn on O (3+, spin 1/2), 1.68 eV for Zn on O (2+), 1.07 eV for the O vacancy (+, spin 1/2), 3.16 eV for interstitial Sn (2+), 4.51 eV for Sn on O (2+), 4.72 eV for O on Zn (2+), 4.49 eV for Zn on O (+, spin 1/2) and 4.98 eV for O on Zn (+, spin 1/2). For a lower form of Zn on O (4+) there is only a rough estimate from PBEsol, by which it would pin the Fermi level later. Sn on Zn (2+) has 6 O at 2.05 to 2.10 Å, where Zn had 6 O at 2.09 to 2.16 Å.", "n-type limit: −0.67 eV, counted from the conduction-band bottom into the gap, and so inside the band. Only with the Fermi level there would Zn on Sn (2−) cost nothing. This is with chemical potentials, counted from the elements at 0 K, of −0.47 eV for Zn, 0.00 eV for Sn and −2.80 eV for O, in equilibrium with elemental Sn, solid SnO₂ from the Materials Project and solid ZnO from the Materials Project.", "In that growth, with the Fermi level at the conduction-band bottom, the formation energies, in the order in which the acceptors would pin it, are 1.34 eV for Zn on Sn (2−), 2.20 eV for the Zn vacancy (2−), 5.86 eV for the Sn vacancy (4−), 6.08 eV for the Sn vacancy (3−, spin 1/2), 8.24 eV for O on Zn (4−), 10.09 eV for O on Sn (4−), 5.05 eV for interstitial O (2−), 7.58 eV for O on Zn (3−, spin 1/2), 2.54 eV for Zn on Sn (−, spin 1/2), 9.61 eV for O on Sn (3−, spin 1/2), 6.89 eV for Zn on O (2−), 6.98 eV for O on Zn (2−), 7.16 eV for Sn on O (2−), 5.04 eV for interstitial O (−, spin 1/2), 10.18 eV for O on Sn (2−), 5.78 eV for Zn on O (−, spin 1/2), 6.28 eV for Sn on O (−, spin 1/2), 7.72 eV for O on Zn (−, spin 1/2) and 11.14 eV for O on Sn (−, spin 1/2). Where a defect costs more at a greater charge, by these energies it never takes that charge with the Fermi level in the gap. Zn on Sn (2−) has 6 O at 2.06 to 2.16 Å, where Sn had 6 O at 2.04 to 2.09 Å.", "HSE06 often falls short in a gap this wide. DD-RSH-CAM, a hybrid whose exact exchange follows the crystal's screening in r²SCAN, puts the band edges 4.3 eV apart, by our DFT code and without spin–orbit coupling. In oxides that is often 0.5 eV or more too wide. With its edges in place of HSE06's, the same defects would give a p-type limit of 2.49 eV and an n-type limit of −0.41 eV. In our tests on four oxides and nitrides, published n-type limits lay within about 0.2 eV of DD-RSH-CAM's, and three p-type ones between the two hybrids'.", "O on Zn (4+), O on Zn (3+), O on Sn (2+), O on Sn (+), Sn on O (6+) and Sn on O (5+) are left out, since each doesn't hold that charge here, and takes electrons from the valence band or from distant atoms. O on Sn (6−), O on Sn (5−), Zn on O (4−), Zn on O (3−), Sn on O (4−) and Sn on O (3−) are left out, since each doesn't hold that charge here, and gives electrons to the conduction band or to distant atoms. Whether a defect holds a charge was tested only in PBEsol or r²SCAN, so a state that is left out might be held with the Fermi level between r²SCAN's band edge and HSE06's. The n-type limit lies beyond r²SCAN's own band edge, so such a state could pin the Fermi level sooner. A hole or an electron in a wide orbital that is made of a band's own states is taken to move with that band's edge from r²SCAN to HSE06. The formation energies above include that change, which is 0.57 eV for Zn on O (2−) and 0.57 eV for Zn on O (−, spin 1/2).", "The remaining notes are on the crystal's structure and ground state.", "Learned potentials relaxed some other structures of this formula and put them higher, and DFT didn't calculate them, so one may still be lower."]}, "run_times": {"this_property": ["Our DFT code, r²SCAN single point (14 atoms, 4×4×4 k-mesh): 7 s on 4 vCPUs (AMD EPYC).", "Our DFT code, HSE06 single point (14 atoms, 4×4×4 k-mesh): 36 s on 16 vCPUs (AMD EPYC).", "Our DFT code, r²SCAN single point with band energies (14 atoms, 5×5×5 k-mesh, bands at 4 k-points): 9 s on 4 vCPUs (AMD EPYC).", "Our DFT code, r²SCAN DFPT Γ-point phonons, permittivity and Born charges with their ground state (14 atoms, 5×5×5 k-mesh, further k-points of its own for the field's response): 59 s on 16 vCPUs (AMD EPYC).", "pydefect, finite-size charge corrections, 137 runs: 2 to 3 s each on 4 vCPUs, summing to 5.3 min.", "Our DFT code, r²SCAN DFPT permittivity and Born charges with their ground state (14 atoms, 5×5×5 k-mesh, further k-points of its own for the field's response): 3.1 min on 4 vCPUs (Intel Xeon 6975P-C).", "Our DFT code, RPA@r²SCAN dielectric matrix at one q-point with its ground state (14 atoms, 4 k-points, 676 empty bands, 150 eV screening cutoff): 7 s on 16 vCPUs (AMD EPYC).", "Our DFT code, DD-RSH-CAM single point (14 atoms, 4×4×4 k-mesh): 23 s on 16 vCPUs (AMD EPYC).", "Its runs, timed or not, include those on the perfect crystal, and any on an element, but not those behind its hull of competing phases."]}}